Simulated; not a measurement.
{"formula": "Sb2(SO4)3", "space_group": "R-3c", "property": "band gap", "method": {"name": "HSE06, without phonons or spin–orbit coupling, but for the values that name the coupling", "program": "dft", "known_error": "In our tests on crystals other than halides to which it gave 4 to 6 eV, HSE06 missed 14 measured band gaps by 0.4 eV on average, nearly always too narrow, and 28 edges of absorption by as much, either way."}, "notes": ["HSE06's band edges were sought on its k-mesh, at points where the ground state's bands lie at or near their edges, and where its own levels pointed to a narrower gap. So a place that symmetry doesn't fix is usually taken from those bands, and is only rough.", "The change that spin–orbit coupling makes to the gap is from HSE06 made self-consistent with it.", "Coordinates of k are in the reciprocal axes of the conventional cell."], "caution": "The crystal's structure or ground state is in some doubt; see the notes after the results.", "values": {"band_gap_eV": 5.07, "gap_type": "indirect", "valence_top_at": "Γ", "conduction_bottom_at": "near k = (0.34, 0.34, 0)", "least_direct_gap_eV": 5.14, "least_direct_gap_at": "Γ", "band_gap_with_spin_orbit_eV": 4.96, "gap_type_with_spin_orbit": "indirect, but nearly direct", "least_direct_gap_with_spin_orbit_eV": 4.97}, "structure": {"cell": {"a": 9.269, "c": 20.336}, "sites": [["Sb", "12c", 0, 0, 0.1477], ["S", "18e", 0.3459, 0, 0.25], ["O", "36f", -0.0008, 0.2627, 0.3104], ["O", "36f", -0.0364, 0.1468, 0.9185]], "relaxed_in": "r²SCAN", "starting_structure": "a calculated one from the Materials Project"}, "ground_state": {"method": "r²SCAN", "program": "dft", "energy_above_hull_meV_per_atom": 18, "band_gap_eV": 4.22, "band_gap_with_spin_orbit_eV": 4.11, "magnetic_order": "none"}, "notes_on_the_results": {"notes": ["The remaining notes are on the crystal's structure and ground state.", "The crystal's relaxation moved far from the starting structure.", "The crystal lies 18 meV per atom above another structure of this formula, one from OQMD in space group P2_1/c."]}, "run_times": {"this_property": ["HSE06 single point with band energies, 2 runs (34 atoms): 27 s (9 k-points, bands at 1 k-point) and 68 s (16 k-points, bands at 2 k-points) on 16 vCPUs (Intel Xeon).", "HSE06+SOC single point with band energies (34 atoms, 9 k-points, bands at 1 k-point): 92 s on 32 vCPUs (AMD EPYC).", "Together these used 74 vCPU-minutes."]}}